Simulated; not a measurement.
{"formula": "CuGa3Cr8Se16", "space_group": "P-4m2", "property": "band gap", "method": {"name": "HSE06, without phonons or spin–orbit coupling", "program": "dft", "known_error": "In our tests HSE06 left no gap in two magnets that are measured to have one of about 1 eV or more."}, "notes": ["The calculation keeps the crystal's symmetry, so it could miss a gap that needs orbitals or charges to order, or atoms to pair.", "The remaining notes are on the crystal's structure and ground state.", "Without a U, r²SCAN can turn an insulating sulfide or selenide with moments into a metal, as r²SCAN did GaV₄S₈ in our tests, though most such metals had no gap in HSE06 either.", "r²SCAN can give a metal moments that are too large, or that the real one lacks, and can choose the wrong order."], "values": {"band_gap_eV": 0.0}, "structure": {"cell": {"a": 7.488, "c": 10.545}, "sites": [["Cu", "1a", 0, 0, 0], ["Ga", "1c", 0.5, 0.5, 0.5], ["Ga", "2g", 0, 0.5, 0.2478], ["Cr", "4j", 0.2503, 0, 0.3715], ["Cr", "4k", 0.2424, 0.5, 0.8742], ["Se", "4j", 0.2321, 0, 0.6164], ["Se", "4j", 0.2664, 0, 0.1324], ["Se", "4k", 0.2313, 0.5, 0.6333], ["Se", "4k", 0.2697, 0.5, 0.1157]], "relaxed_in": "r²SCAN", "starting_structure": "a calculated one from the Materials Project"}, "ground_state": {"method": "r²SCAN", "program": "dft", "energy_above_hull_meV_per_atom": 16, "band_gap_eV": 0.0, "magnetic_order": "ferromagnetic"}, "notes_on_the_results": {"notes": ["Neither spin has a gap at the Fermi level in HSE06."]}, "run_times": {"this_property": ["HSE06 single point with band energies, 2 runs (28 atoms, 18 k-points, bands at 7 k-points, spin-polarised): 2.4 to 4.3 min each on 32 vCPUs.", "PBEsol+U single point, 6 runs (28 atoms, 4 k-points, spin-polarised): 16 to 61 s each on 4 vCPUs (Intel Xeon), summing to 2.9 min.", "PBEsol+U search for the lowest filling of the orbitals (28 atoms, 4 k-points, spin-polarised, light settings): 6.2 min on 4 vCPUs (AMD EPYC 9R45).", "Together these used 4.2 vCPU-hours."]}}